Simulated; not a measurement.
{"formula": "B", "space_group": "R-3m", "property": "point defect", "of": {"defect": "Al on B's site", "site": ["B", "18h", 0.1371, 0.8629, 0.1424]}, "method": {"name": "HSE06 supercell at one k-point, with the atoms held where r²SCAN left them after a search in PBEsol, and corrected for its size", "program": "VASP 6.6.1, with our DFT code for the band gap and the permittivities, and pydefect 0.10.1 for the correction", "known_error": "This sort of defect wasn't checked systematically, but donors' levels deeper than 0.1 eV were 0.3 eV from measured ones on average, and anion vacancies' 0.5 eV."}, "notes": ["Only the nearest neighbours are listed, so longer bonds may be left out.", "The remaining notes are on the crystal's structure and ground state.", "The gap in r²SCAN is typically 20 to 30% too narrow, by our tests."], "caution": "The crystal's structure or ground state is in some doubt; see the notes after the results.", "structure": {"cell": {"a": 4.899, "c": 12.514}, "sites": [["B", "18h", 0.1185, 0.8815, 0.3914], ["B", "18h", 0.1371, 0.8629, 0.1424]], "relaxed_in": "r²SCAN", "starting_structure": "a measured one from the Crystallography Open Database"}, "values": {"host_band_gap_eV": 2.1, "stable_charges": [0], "transition_levels": []}, "ground_state": {"method": "r²SCAN", "program": "our DFT code", "energy_above_hull_meV_per_atom": 0, "magnetic_order": "none"}, "notes_on_the_results": {"notes": ["Charges from +4 to −2 were calculated, in a supercell of 96 atoms whose images lie 9.8 Å apart. There, at one mean-value k-point, away from Γ, VASP relaxed 22 defect structures with PBEsol, and then, with r²SCAN, the best at each charge that the defect held. A relaxation stops, often at its first step in the second functional, once it is predicted to gain under 4 meV more in the first or 8 meV in the second, and that gain is counted. One that runs out of steps may have up to 50 meV left. The size correction (after Kumagai and Oba) uses a static permittivity of 7.4 to 10.1 by axis. Of two sites it is on the one that is lowest at a charge of 0, by 2.09 eV in PBEsol. Its other charges were started only there, and on another site its levels may differ.", "VASP then ran HSE06 on four of the defect's structures and on the perfect cell, with the atoms held. Those are the states that were stable in r²SCAN or might become so, and the hybrid hasn't tested any other charge. The valence-band top is the perfect cell's highest level, moved by r²SCAN's step from its k-point to the true top, and the gap of 2.1 eV is HSE06's by our DFT code.", "The defect is neutral at every Fermi level, with no level found in the gap. No positive state was found to be stable in the gap. No negative state was found to be stable in the gap (though the crossing (0/−1) lies only 0.04 eV inside the conduction band).", "Counting from the valence-band top, the study from r²SCAN's energies, in the same gap, has no level in the gap.", "At a charge of 0, it has 7 B at 2.01 to 2.15 Å, where B had 7 B at 1.77 to 2.01 Å, and lies 0.4 Å off the site.", "The remaining notes are on the crystal's structure and ground state.", "Learned potentials relaxed some other structures of this formula and put them higher, and DFT didn't calculate them, so one may still be lower."]}, "run_times": {"this_property": ["Our DFT code, r²SCAN single point (12 atoms, 5×5×5 k-mesh): 3 s on 4 vCPUs (AMD EPYC).", "Our DFT code, HSE06 single point with band energies (12 atoms, 5×5×5 k-mesh, bands at 5 k-points): 15 s on 16 vCPUs (AMD EPYC).", "Our DFT code, r²SCAN single point with band energies (12 atoms, 6×6×6 k-mesh, bands at 4 k-points): 8 s on 4 vCPUs (Intel Xeon).", "Our DFT code, r²SCAN DFPT Γ-point phonons, permittivity and Born charges with their ground state (12 atoms, 6×6×6 k-mesh, 6×6×6 k-mesh for the density and further k-points of its own for the field's response): 7 s on 16 vCPUs (AMD EPYC).", "pydefect, finite-size charge corrections, 28 runs: 2 to 3 s each on 4 vCPUs, summing to 59 s.", "Its runs, timed or not, include those on the perfect crystal, and the semilocal search for the defect's structures."]}}